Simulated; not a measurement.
{"formula": "Na2CeTiCl8", "space_group": "P2/m", "property": "orbital make-up of the electronic states", "method": {"name": "r²SCAN+U+rVV10 (U = 1.4 eV on Ti), with Löwdin's projections of the states", "program": "our DFT code", "known_error": "In our tests on eleven compounds of Cr to Ni, VASP's U, which acts on other orbitals than our DFT code's, gave the d states 1 to 9 points more of the valence edge, in one made the lowest empty state another band's, and moved the d states' centre up by up to 0.4 eV and the anion's p down by up to 0.6 in the five where those were compared, while another choice of orbitals often changes a share by 10 to 60% of itself."}, "notes": ["Our DFT code projects the states on free atoms' orbitals, made orthogonal by Löwdin's method, and our own script averages over energy, so counts and shares are approximate.", "A shell's centre is the mean energy of the middle 80% of its filled states, over all its element's atoms, and its marks are the means around their 10% and 90% points. Its count includes its share of the bonds, so a formally empty shell has one too.", "The U lowers the filled states of the shell that it acts on and raises the empty ones, so these figures depend on its size.", "The shares of the highest filled and the lowest empty state are means over any states that are degenerate with them. Those within 0.3 eV can differ, since a flatter band nearby can outweigh that state.", "The rest of the states lies in shells that aren't named, such as most elements' outer s, or in no orbital, as between the atoms. Most metals' empty p shells aren't projected on, so their neighbours' counts and shares take in part of that weight.", "The d shell of Ce is wide enough to take in part of the neighbours' states, so its weight in the filled states can be too high.", "These states are calculated without spin–orbit coupling, which would split Ce 4f.", "The remaining notes are on the crystal's structure and ground state.", "r²SCAN leaves the 4f electron of trivalent Ce at the Fermi level, which can make an insulator a metal. A partly filled 4f shell has several states in r²SCAN, and a calculation can end in one that is up to 0.1 eV per atom above the lowest.", "Beside the open 4f shell of trivalent Ce, Eu or Yb, the gap in r²SCAN+U+rVV10 usually opens at the 4f levels, and was 4 to 8 times too narrow in our tests on five oxides.", "r²SCAN+U+rVV10 can choose the wrong magnetic order, or give one to a crystal that really has none."], "caution": "The crystal's structure or ground state is in some doubt; see the notes after the results.", "values": {"filled_shells": {"Ce 5d": {"electrons_per_atom": 1.5, "centre_eV": null, "lower_mark_eV": null, "upper_mark_eV": -3.3}, "Ce 4f": {"electrons_per_atom": 1.2, "centre_eV": -0.35, "lower_mark_eV": -3.3, "upper_mark_eV": 0.0}, "Ti 3d": {"electrons_per_atom": 2.4, "centre_eV": -3.48, "lower_mark_eV": null, "upper_mark_eV": -1.2}, "Cl 3p": {"electrons_per_atom": 5.5, "centre_eV": -3.79, "lower_mark_eV": -5.0, "upper_mark_eV": -2.7}}, "shares_within_0.3_eV_of_the_valence_band_top_percent": {"Ce 4f": 100}, "shares_within_0.3_eV_of_the_conduction_band_bottom_percent": {"Ti 3d": 85, "Cl 3p": 11, "Ce 4f": 2, "the rest": 2}, "shares_of_the_highest_filled_state_percent": {"Ce 4f": 100}, "shares_of_the_lowest_empty_state_percent": {"Ti 3d": 86, "Cl 3p": 10, "Ce 4f": 1, "the rest": 3}, "other_spins_edge_below_the_valence_band_top_eV": 2.53, "other_spins_edge_above_the_conduction_band_bottom_eV": 0.63, "top_and_bottom_have_opposite_spins": false}, "structure": {"cell": {"a": 6.121, "b": 7.997, "c": 6.351, "beta": 91.77}, "sites": [["Na", "2i", 0, 0.2622, 0], ["Ce", "1g", 0.5, 0, 0.5], ["Ti", "1h", 0.5, 0.5, 0.5], ["Cl", "2m", 0.2376, 0, 0.1524], ["Cl", "2n", 0.2715, 0.5, 0.1918], ["Cl", "4o", 0.2694, 0.2766, 0.6519]], "relaxed_in": "r²SCAN+U+rVV10 (U = 1.4 eV on Ti)", "starting_structure": "a calculated one from the Alexandria database"}, "ground_state": {"method": "r²SCAN+U+rVV10", "program": "our DFT code", "energy_above_hull_meV_per_atom": 47, "magnetic_order": "ferromagnetic", "kind_of_order_is_decided_in_this_method": false}, "notes_on_the_results": {"notes": ["Part of Ce 5d lies far down, among the s bands, which pull its lower mark down to −16.0 eV, and can pull its centre too, which comes out at −5.94 eV, so neither is given as a value.", "Part of Ti 3d lies far down, among the s bands, which pull its lower mark down to −7.7 eV, so that isn't given as a value.", "Energies are from the valence-band top, and states are counted down to −12 eV, or −17 for Ce 5d, Ti 3d and Cl 3p. A shell may have gaps between its marks, so its centre is a mean and needn't be a level. Weight in a distant band can pull a mark far out, and the centre too.", "The remaining notes are on the crystal's structure and ground state.", "The magnetic order is undecided, since the lowest states are too close to rank with confidence.", "The electrons with a U may settle in several states, and this is the lowest that a search found in this cell."]}, "run_times": {"this_property": ["Our DFT code, r²SCAN+U+rVV10 single point with density of states (12 atoms, 100 k-points, 567-point k-mesh for the density of states, spin-polarised): 49 s on 16 vCPUs (AMD EPYC)."]}}